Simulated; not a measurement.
{"formula": "VRuRhGa", "space_group": "P4mm", "property": "relaxed structure and formation energy", "method": {"name": "r²SCAN", "program": "dft", "known_error": "On magnetic metals in our tests, it missed measured formation enthalpies by 0.08 eV per atom and volumes by 2% on average. Its competing phases and elements may have used any of our builds. Put on one zero, their energies agreed within 0.13 meV per atom in nine of ten, but about one magnetic run in fifty ended in another state."}, "notes": ["A learned potential took the relaxation's first steps, and DFT finished it. No distortion of lower symmetry was looked for, except any that an order of spins or orbitals brings, so the crystal may be unstable against one.", "The hull is built from a list of measured and predicted phases of these elements, in the same method. Most of those were relaxed by a learned potential and then loosely by DFT, which in a few left the potential's cell as it was.", "In our tests the cohesive energies of 22 transition metals missed by 0.4 eV per atom on average, and a compound carries its elements' errors in proportion.", "The states at the Fermi level are averaged over about 0.1 eV.", "The formation energy is relative to bcc V, hcp Ru, fcc Rh and α-Ga.", "Our list of phases has no other structure of this formula, so none was compared.", "r²SCAN can give a metal moments that are too large, or that the real one lacks, and can choose the wrong order."], "caution": "Some of these results are doubtful; see the notes after them.", "values": {"formation_energy_eV_per_atom": -0.515, "energy_above_hull_meV_per_atom": 72, "cohesive_energy_eV_per_atom": 5.33, "band_gap_eV": 0.0, "states_at_fermi_level_per_eV_per_atom": 0.63, "unenhanced_sommerfeld_coefficient_mJ_per_K2_per_mol_of_atoms": 1.48, "density_g_per_cm3": 9.97, "volume_Å3_per_atom": 13.52, "magnetic_order": "ferromagnetic", "kind_of_order_is_decided_in_this_method": false, "net_moment_μB_per_formula_unit": 1.15, "dimensions_of_bonding": 3, "is_polar": true, "nearest_neighbours_Å": {"V–Ru": 2.56, "Rh–Ga": 2.59}, "neighbours": {"V": "4 Ru at 2.56 Å, 4 Rh at 2.64 Å, 2 Ga at 2.93 and 3.02 Å and 4 V at 3.01 Å", "Ru": "4 V at 2.56 Å, 4 Ga at 2.61 Å, 2 Rh at 2.98 Å and 4 Ru at 3.01 Å", "Rh": "4 Ga at 2.59 Å, 4 V at 2.64 Å, 2 Ru at 2.98 Å and 4 Rh at 3.01 Å", "Ga": "4 Rh at 2.59 Å, 4 Ru at 2.61 Å, 2 V at 2.93 and 3.02 Å and 4 Ga at 3.01 Å"}, "lowest_mixture_of_other_formulas": [{"formula": "Rh2VGa", "space_group": "I4/mmm", "share_of_atoms": 0.5, "formation_energy_eV_per_atom": -0.622, "structure_is_from": "OQMD"}, {"formula": "Ru2VGa", "space_group": "Fm-3m", "share_of_atoms": 0.5, "formation_energy_eV_per_atom": -0.554, "structure_is_from": "the Materials Project"}], "energy_above_that_mixture_meV_per_atom": 72}, "structure": {"cell": {"a": 3.013, "c": 5.955}, "sites": [["V", "1a", 0, 0, 0], ["Ru", "1b", 0.5, 0.5, 0.2386], ["Rh", "1b", 0.5, 0.5, 0.7385], ["Ga", "1a", 0, 0, 0.4924]], "relaxed_in": "r²SCAN", "before_relaxation": {"source": "a calculated one from the Alexandria database", "space_group": "P4mm", "cell": {"a": 3.039, "c": 6.003}, "sites": [["V", "1a", 0, 0, 0], ["Ru", "1b", 0.5, 0.5, 0.2366], ["Rh", "1b", 0.5, 0.5, 0.7394], ["Ga", "1a", 0, 0, 0.4921]]}}, "notes_on_the_results": {"notes": ["The magnetic order is undecided, since the lowest states are too close to rank with confidence."]}, "run_times": {"relaxation_and_ground_state": ["The learned potential PET-OMat, first guess at the structure, which DFT may not use (4 atoms): 8 s on 4 vCPUs (Intel Xeon).", "r²SCAN single point, 8 runs: from 5 s (4 atoms, 576 k-points, light settings) to 18 s (8 atoms, 288 k-points, spin-polarised, light settings) on 4 vCPUs (AMD EPYC), summing to 79 s.", "r²SCAN single point, 5 runs (spin-polarised): from 13 s (16 atoms, 150 k-points, light settings) to 88 s (16 atoms, 1,024 k-points) on 16 vCPUs, summing to 2.5 min.", "r²SCAN relaxation (4 atoms, 648 k-points, spin-polarised, 5 steps): 13 s on 4 vCPUs (AMD EPYC).", "r²SCAN relaxation, 5 runs (spin-polarised): from 22 s (4 atoms, 3,872 k-points, 5 steps) to 75 s (16 atoms, 180 k-points, 9 steps) on 16 vCPUs (AMD EPYC), summing to 3.2 min.", "r²SCAN single point, 2 runs (8 atoms, 288 k-points, spin-polarised, light settings): 81 to 83 s each on 4 vCPUs (AMD EPYC).", "r²SCAN single point with band energies (4 atoms, 4,096 k-points, bands at 364 k-points, spin-polarised): 18 s on 16 vCPUs (AMD EPYC).", "Together these used 1.9 vCPU-hours."]}}